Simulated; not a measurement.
{"formula": "InGeAsS", "space_group": "P3m1", "property": "second-order optical susceptibility", "method": {"name": "r²SCAN perturbation theory to third order, for the electrons at low frequency with the ions held, on the structure from r²SCAN+rVV10", "program": "The DFT code, with our own scripts for the figures over directions", "known_error": "In our tests on CdTe, ZnGeP₂, GaAs and ZnO, whose gaps in r²SCAN are under 1.5 eV, the largest entries were 1.2, 1.2, 1.35 and 3.2 times those measured with infrared light (ZnO's by Zu et al., arXiv:2304.14532), and a smaller entry was far rougher."}, "notes": ["The response has local fields but no excitons, and keeps r²SCAN's own gap, which is about 1.3 eV on its k-mesh, though a mesh can miss the band edges.", "d is half of χ⁽²⁾, in Voigt's notation with x along a and z along c. Symmetry, and Kleinman's at low frequency, gives the entries that aren't listed, and all change sign in the inverted crystal.", "A powder's d is Kurtz and Perry's root mean square over orientations, which ignores phase matching. The largest d is a size, without its sign."], "caution": "The crystal's structure or ground state is in some doubt; see the notes after the results.", "values": {"powder_d_pm_per_V": 69.1, "largest_d_with_pump_and_harmonic_polarised_alike_pm_per_V": 92.6, "light_polarised_for_that_d": "at θ = 54° from z and φ = −30° from x", "d_pm_per_V": {"d33": 68.2, "d31": 47.0, "d22": 46.3}, "refractive_indices_for_light_polarised": {"across c": 3.133, "along c": 2.79}, "miller_ratio_pm_per_V": 0.128}, "structure": {"cell": {"a": 3.823, "c": 7.975}, "sites": [["In", "1a", 0, 0, 0], ["Ge", "1a", 0, 0, 0.329], ["As", "1b", "1/3", "2/3", 0.468], ["S", "1c", "2/3", "1/3", 0.8502]], "relaxed_in": "r²SCAN+rVV10", "starting_structure": "a calculated one from the Alexandria database"}, "ground_state": {"method": "r²SCAN+rVV10", "program": "dft", "energy_above_hull_meV_per_atom": 56, "magnetic_order": "none"}, "notes_on_the_results": {"notes": ["Miller's ratio is the powder's d over the cube of the mean linear susceptibility. The run bounds its own numerical error at 0.21 pm/V in an entry of d.", "The remaining notes are on the crystal's structure and ground state.", "At its size, the gap in r²SCAN+rVV10 is typically 20 to 40% too narrow, by our tests, and can be under half the real one."]}, "run_times": {"this_property": ["r²SCAN DFPT Raman tensors and χ⁽²⁾ with their ground state (4 atoms, 108 k-points, 605-point k-mesh for the density and further k-points of its own for the field's response): 2.2 min on 16 vCPUs (Intel Xeon)."]}}